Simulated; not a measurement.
{"formula": "Re2N", "space_group": "P6_3/mmc", "property": "surface energy and work function", "of": {"face": "(0 0 0 1)", "termination": "half a plane of N, with Re at 1.42 Å beneath it as cut"}, "method": {"name": "r²SCAN on a slab", "program": "dft", "known_error": "In our r²SCAN tests, work functions were 0.2 eV too low on average and up to 0.7 (37 faces of 16 crystals), and five elements' mean surface energies within 21% of measurement; compounds' are untested."}, "notes": ["The surface stress is rough: in our test on one face of a metal, it went from 0.8 to 1.9 N/m with the mesh and the thickness.", "The cut leaves half of one plane on each side, and a face that ends in a whole plane can have very different values.", "The cut breaks 43.0 Re–N (2.17 Å) and 14.3 Re–Re (2.84 Å) bonds per nm², for the two new faces together.", "The slab is bare and stoichiometric. A learned potential (PET-OMat) chose its cut and starting positions, from which r²SCAN relaxed it. A reconstruction may have been missed, and no other thickness was tried.", "The values leave out spin–orbit coupling."], "structure": {"cell": {"a": 2.839, "c": 9.808}, "sites": [["Re", "4f", "1/3", "2/3", 0.6054], ["N", "2c", "1/3", "2/3", 0.25]], "relaxed_in": "r²SCAN", "starting_structure": "a calculated one from the Materials Project", "slab": {"atoms": 24, "thickness_A": 19.6, "surface_cell": {"a": 2.84, "b": 4.92, "gamma": 90.0}}}, "values": {"surface_energy_J_per_m2": 1.18, "work_function_eV": 5.79, "tensile_surface_stress_averaged_over_directions_N_per_m": 3.4, "outer_atoms_move_out_from_slab_middle_A": {"N": -0.32}}, "ground_state": {"method": "r²SCAN", "program": "dft", "energy_above_hull_meV_per_atom": 41, "magnetic_order": "none"}, "run_times": {"this_property": ["The learned potential PET-OMat, first guess at the structure, which DFT may not use (6 atoms): 7 s on 4 vCPUs (AMD EPYC).", "The learned potential PET-OMat, screening and relaxations of candidate slabs, 3 runs (at most 112 atoms): from 67 s (1 face) to 97 s (13 faces) on 16 vCPUs (AMD EPYC), summing to 3.9 min.", "r²SCAN relaxation in a fixed cell (24 atoms, 104 k-points, cell with vacuum, 7 steps): 2.1 min on 4 vCPUs (AMD EPYC 9R45).", "r²SCAN single point, 2 runs: 29 s (12 atoms, 1,540 k-points) and 2.6 min (24 atoms, 220 k-points, cell with vacuum) on 4 vCPUs (Intel Xeon).", "r²SCAN relaxation in a fixed cell, 2 runs (30 atoms, 52 k-points, cell with vacuum): 17 s (5 steps) and 3.5 min (7 steps) on 16 vCPUs.", "r²SCAN single point, 2 runs (30 atoms, 120 k-points, cell with vacuum): 25 to 57 s each on 16 vCPUs (AMD EPYC).", "r²SCAN single point, 2 runs (6 atoms): 39 s (3,240 k-points) and 59 s (3,360 k-points) on 4 vCPUs (AMD EPYC).", "Together these used 2.9 vCPU-hours.", "These runs were for 3 cuts of its faces together."]}}